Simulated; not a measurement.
{"formula": "Sc2GaSn3", "space_group": "I4_1/amd", "property": "plasma frequency and Fermi velocity", "method": {"name": "r²SCAN", "program": "The DFT code and BoltzTraP2 26.3.1", "known_error": "In our tests on 28 metals, its plasma frequencies missed the measured ones by 13% in the median and were mostly too high, most of all in the magnets Fe and FeSn, at 1.7 and 2.6 times the measured."}, "notes": ["BoltzTraP2 interpolated the bands from 198 irreducible k-points. The sums over the Fermi surface are at 300 K, without spin–orbit coupling. The plasma frequency is Drude's, unscreened. All electrons are taken to have one mean free path λ, which isn't calculated. Correlations that make electrons heavier are left out."], "structure": {"origin_choice": 2, "cell": {"a": 4.155, "c": 30.686}, "sites": [["Sc", "8e", 0, 0.25, 0.2017], ["Ga", "4a", 0, 0.75, 0.125], ["Sn", "4b", 0, 0.25, 0.375], ["Sn", "8e", 0, 0.25, 0.0349]], "relaxed_in": "r²SCAN", "starting_structure": "a calculated one, made by putting other elements into a structure from the Materials Project or the Crystallography Open Database and relaxing it with the learned potential PET-OMat"}, "values": {"plasma_frequency_eV": 4.5, "rms_fermi_velocity_1e5_m_per_s": 6.31, "resistivity_times_mean_free_path_1e-16_ohm_m2": 16.7, "lowest_plasma_frequency_eV": 2.84, "highest_plasma_frequency_eV": 5.13, "resistivity_times_mean_free_path_along_best_axis_1e-16_ohm_m2": 13.1, "resistivity_times_mean_free_path_along_worst_axis_1e-16_ohm_m2": 37.7}, "ground_state": {"method": "r²SCAN", "program": "dft", "energy_above_hull_meV_per_atom": 34, "magnetic_order": "none"}, "notes_on_the_results": {"notes": ["The plasma frequency is 5.13 eV in the ab plane and 2.84 along c, with a root mean square of 4.50. On their own k-mesh, these sums have 0.43 states per eV and atom at the Fermi level.", "The resistivity times λ is 13.1 × 10⁻¹⁶ Ω m² in the ab plane and 37.7 along c, with a harmonic mean of 16.7."]}, "run_times": {"this_property": ["r²SCAN single point with band energies (12 atoms, 200 k-points, bands at 35 k-points): 20 s on 4 vCPUs (AMD EPYC).", "r²SCAN single point with band energies, 4 runs (12 atoms, 200 k-points): from 10 s (bands at 106 k-points) to 28 s (bands at 320 k-points) on 16 vCPUs (AMD EPYC), summing to 80 s.", "BoltzTraP2, band interpolation and Boltzmann transport, 3 runs (12 atoms, 8 bands): from 5 s (35 irreducible k-points) to 5 s (198 irreducible k-points) on 4 vCPUs (Intel Xeon), summing to 15 s.", "Together these used 24 vCPU-minutes."]}}